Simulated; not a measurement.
{"series": "Wet etching of Si(SiH₃)₂F–H, with 3 further water molecules", "what_changes": "the etchant", "about": "These values are gathered from the members' own records, and the series may have further members that aren't given here. A pair of members is compared in the methods that have both. The methods disagree on it if two put it in opposite orders, each by more than any stated margin, and it's otherwise too close to tell if one is within that margin. Signs are counted likewise. A percentage is null where the mean size is within the margin. Agreement between methods doesn't show that they're right.", "quantities": [{"quantity": "the free-energy barrier at 25 °C, in kJ/mol, as the largest rise from the separate reactants, their complex or an intermediate", "methods_and_checks": ["Each cluster is a free molecule, whose name gives the bond that breaks after a dash, or as atoms 1 and 2 of its SMILES, and one step's rate isn't a film's etch rate. The functionals' values are def2-TZVPD single points by PySCF 2.15.1, in SMD water unless another continuum is named, on B3LYP-D4's structures, which a learned potential proposed, and with B3LYP-D4's vibrations. Any CCSD(T) is Psi4 1.11's DLPNO, with MP2's correction to the basis limit and ωB97M-V's solvation. The separate reactants are the cluster alone, and the etchant with its waters, each at 1 mol/L but for water, which is pure. Every method's barrier is along the path whose top is the lowest found by ωB97M-V, though it may start from a minimum beside that path, and every method's highest free energy is on that same path, which needn't be the lowest by the other methods. These calculations missed their check against measurements. ωB97M-V's barriers are 13 kJ/mol (17%) off on average for molecules in water, and order 49 of 53 clearly different pairs rightly, but its differences are about as far off as the measured ones are large. Against films' etch rates it's 27 kJ/mol (30%) off for Si, Ge and their compounds, and 44 (54%) too low for metals' oxides. It orders only 24 of 35 clear pairs of films rightly, and wrongly makes nitride faster than silica in dilute HF, and Ge slower than Si in H₂O₂.", {"for": ["OH⁻", "H₃O⁺ (hydrolysis)", "water, helped by H₃PO₄", "water, helped by NH₃", "OH⁻ with N(CH₃)₄⁺"], "about": "Water's own path also runs in such a bath, so a barrier above water's doesn't mean that this etchant slows the step."}, {"for": ["H₃O⁺ (hydrolysis)"], "about": "H₃O⁺ has to stay beside the bond, and one of its own few waters attacks, so its barrier is probably higher than in a bath. "}, {"for": ["OH⁻ with N(CH₃)₄⁺", "H₂O₂ with HF, as an oxidant", "H₂O₂ with F⁻, as an oxidant", "H₂O₂ with NH₃, as an oxidant", "H₂O₂ with HCl, as an oxidant", "peracetic acid with HF, as an oxidant"], "about": "The etchant's parts start together, and the cost of bringing them together from a dilute bath is left out."}, {"for": ["H₂O₂, as an oxidant", "HO₂⁻, as an oxidant", "peracetic acid, as an oxidant", "H₂O₂ with HF, as an oxidant", "H₂O₂ with F⁻, as an oxidant", "H₂O₂ with NH₃, as an oxidant", "H₂O₂ with HCl, as an oxidant", "peracetic acid with HF, as an oxidant"], "about": "In our oxidations by peroxides, ωB97M-V is on average 14 kJ/mol (about 12% of the barrier) above CCSD(T) at 100 highest saddles whose O–O is over 1.7 Å, by up to 49, but on average level with it at 292 shorter ones. So a barrier with a long O–O is probably too high, and its choice between two mechanisms with unlike O–O lengths is unreliable."}, {"for": ["H₂O₂, as an oxidant", "HO₂⁻, as an oxidant", "peracetic acid, as an oxidant", "H₂O₂ with HF, as an oxidant", "H₂O₂ with F⁻, as an oxidant", "H₂O₂ with NH₃, as an oxidant", "H₂O₂ with HCl, as an oxidant", "peracetic acid with HF, as an oxidant", "ClO⁻, as an oxidant"], "about": "The products' complex is the lowest oxidised form that was found, which may lie further steps beyond the last saddle."}, {"for": ["ClO⁻, as an oxidant"], "about": "The search sought only the transfer of the oxidant's O, and not of its Cl, which may be much faster."}], "members": [{"member": "water", "note": "Associative.", "ωB97M-V": 75.8, "PBE0-D3(BJ)": 64.2, "r²SCAN-D4": 57.0, "LC-ωPBE-D3(BJ)": 73.9, "CCSD(T)": 89.3, "ωB97M-V in C-PCM": 82.2}, {"member": "OH⁻", "note": "Associative.", "ωB97M-V": 52.7, "PBE0-D3(BJ)": 37.6, "r²SCAN-D4": 33.2, "LC-ωPBE-D3(BJ)": 51.5, "CCSD(T)": 53.7, "ωB97M-V in C-PCM": 48.9}, {"member": "H₃O⁺ (hydrolysis)", "note": "Associative.", "PBE0-D3(BJ)": 99.2, "r²SCAN-D4": 87.7, "LC-ωPBE-D3(BJ)": 109.7, "CCSD(T)": 120.0, "ωB97M-V in C-PCM": 117.4}, {"member": "water, helped by H₃PO₄", "note": "Associative.", "ωB97M-V": 86.6, "PBE0-D3(BJ)": 82.2, "r²SCAN-D4": 80.3, "LC-ωPBE-D3(BJ)": 86.6, "ωB97M-V in C-PCM": 91.0}, {"member": "water, helped by NH₃", "note": "Associative.", "ωB97M-V": 55.0, "PBE0-D3(BJ)": 42.8, "r²SCAN-D4": 30.7, "LC-ωPBE-D3(BJ)": 54.2, "CCSD(T)": 67.7, "ωB97M-V in C-PCM": 57.8}, {"member": "OH⁻ with N(CH₃)₄⁺", "note": "Associative. Its zero leaves out the coming together of C₄H₁₂N⁺ and OH⁻ from a dilute bath, whose free energy is +6 kJ/mol by ωB97M-V at 1 mol/L, from three waters round each.", "ωB97M-V": 53.1, "PBE0-D3(BJ)": 36.9, "r²SCAN-D4": 30.7, "LC-ωPBE-D3(BJ)": 50.1, "ωB97M-V in C-PCM": 43.4}, {"member": "NH₂O⁻", "note": "Associative.", "ωB97M-V": 77.2, "PBE0-D3(BJ)": 66.7, "r²SCAN-D4": 64.9, "LC-ωPBE-D3(BJ)": 80.4, "CCSD(T)": 85.0, "ωB97M-V in C-PCM": 79.9}, {"member": "H₂O₂, as an oxidant", "note": "Oxidation in several steps.", "ωB97M-V": 105.2, "PBE0-D3(BJ)": 93.0, "r²SCAN-D4": 62.1, "LC-ωPBE-D3(BJ)": 123.1, "CCSD(T)": 110.9, "ωB97M-V in C-PCM": 108.5}, {"member": "HO₂⁻, as an oxidant", "note": "Oxidation in several steps.", "ωB97M-V": 68.7, "PBE0-D3(BJ)": 43.4, "r²SCAN-D4": 29.1, "LC-ωPBE-D3(BJ)": 84.6, "CCSD(T)": 43.7, "ωB97M-V in C-PCM": 74.3}, {"member": "peracetic acid, as an oxidant", "note": "Oxidation in several steps.", "ωB97M-V": 87.1, "PBE0-D3(BJ)": 71.3, "r²SCAN-D4": 40.8, "LC-ωPBE-D3(BJ)": 102.2, "ωB97M-V in C-PCM": 103.3}, {"member": "H₂O₂ with HF, as an oxidant", "note": "Oxidation in one step. Its zero leaves out the coming together of HF and H₂O₂ from a dilute bath, whose free energy is +10 kJ/mol by ωB97M-V at 1 mol/L, from three waters round each.", "ωB97M-V": 103.2, "PBE0-D3(BJ)": 90.9, "r²SCAN-D4": 62.1, "LC-ωPBE-D3(BJ)": 120.5, "CCSD(T)": 107.0, "ωB97M-V in C-PCM": 109.3}, {"member": "H₂O₂ with F⁻, as an oxidant", "note": "Oxidation in several steps. Its zero leaves out the coming together of F⁻ and H₂O₂ from a dilute bath, whose free energy is −6 kJ/mol by ωB97M-V at 1 mol/L, from three waters round each.", "ωB97M-V": 96.2, "PBE0-D3(BJ)": 77.3, "r²SCAN-D4": 43.3, "LC-ωPBE-D3(BJ)": 117.8, "CCSD(T)": 92.1, "ωB97M-V in C-PCM": 86.2}, {"member": "H₂O₂ with NH₃, as an oxidant", "note": "Oxidation in several steps. Its zero leaves out the coming together of NH₃ and H₂O₂ from a dilute bath, whose free energy is +3 kJ/mol by ωB97M-V at 1 mol/L, from three waters round each.", "ωB97M-V": 67.6, "PBE0-D3(BJ)": 51.2, "r²SCAN-D4": 33.2, "LC-ωPBE-D3(BJ)": 87.4, "ωB97M-V in C-PCM": 69.7}, {"member": "H₂O₂ with HCl, as an oxidant", "note": "Oxidation in several steps. Its zero leaves out the coming together of Cl⁻, H₃O⁺ and H₂O₂ from a dilute bath, whose free energy is +42 kJ/mol by ωB97M-V at 1 mol/L, from three waters round each.", "ωB97M-V": 114.8, "PBE0-D3(BJ)": 104.1, "r²SCAN-D4": 75.6, "LC-ωPBE-D3(BJ)": 132.6, "CCSD(T)": 114.8, "ωB97M-V in C-PCM": 122.9}, {"member": "peracetic acid with HF, as an oxidant", "note": "Oxidation in several steps. Its zero leaves out the coming together of C₂H₄O₃ and HF from a dilute bath, whose free energy is +7 kJ/mol by ωB97M-V at 1 mol/L, from three waters round each.", "ωB97M-V": 99.1, "PBE0-D3(BJ)": 79.2, "r²SCAN-D4": 45.9, "LC-ωPBE-D3(BJ)": 113.3, "ωB97M-V in C-PCM": 107.9}, {"member": "ClO⁻, as an oxidant", "note": "Oxidation in several steps.", "ωB97M-V": 58.7, "PBE0-D3(BJ)": 40.6, "r²SCAN-D4": 36.6, "LC-ωPBE-D3(BJ)": 77.2, "CCSD(T)": 49.2, "ωB97M-V in C-PCM": 57.4}]}, {"quantity": "the path's highest free energy above the separate reactants at 25 °C, in kJ/mol", "methods_and_checks": ["Each cluster is a free molecule, whose name gives the bond that breaks after a dash, or as atoms 1 and 2 of its SMILES, and one step's rate isn't a film's etch rate. The functionals' values are def2-TZVPD single points by PySCF 2.15.1, in SMD water unless another continuum is named, on B3LYP-D4's structures, which a learned potential proposed, and with B3LYP-D4's vibrations. Any CCSD(T) is Psi4 1.11's DLPNO, with MP2's correction to the basis limit and ωB97M-V's solvation. The separate reactants are the cluster alone, and the etchant with its waters, each at 1 mol/L but for water, which is pure. Every method's barrier is along the path whose top is the lowest found by ωB97M-V, though it may start from a minimum beside that path, and every method's highest free energy is on that same path, which needn't be the lowest by the other methods. These calculations missed their check against measurements. ωB97M-V's barriers are 13 kJ/mol (17%) off on average for molecules in water, and order 49 of 53 clearly different pairs rightly, but its differences are about as far off as the measured ones are large. Against films' etch rates it's 27 kJ/mol (30%) off for Si, Ge and their compounds, and 44 (54%) too low for metals' oxides. It orders only 24 of 35 clear pairs of films rightly, and wrongly makes nitride faster than silica in dilute HF, and Ge slower than Si in H₂O₂.", {"for": ["OH⁻", "H₃O⁺ (hydrolysis)", "water, helped by H₃PO₄", "water, helped by NH₃", "OH⁻ with N(CH₃)₄⁺"], "about": "Water's own path also runs in such a bath, so a barrier above water's doesn't mean that this etchant slows the step."}, {"for": ["H₃O⁺ (hydrolysis)"], "about": "H₃O⁺ has to stay beside the bond, and one of its own few waters attacks, so its barrier is probably higher than in a bath. "}, {"for": ["OH⁻ with N(CH₃)₄⁺", "H₂O₂ with HF, as an oxidant", "H₂O₂ with F⁻, as an oxidant", "H₂O₂ with NH₃, as an oxidant", "H₂O₂ with HCl, as an oxidant", "peracetic acid with HF, as an oxidant"], "about": "The etchant's parts start together, and the cost of bringing them together from a dilute bath is left out."}, {"for": ["H₂O₂, as an oxidant", "HO₂⁻, as an oxidant", "peracetic acid, as an oxidant", "H₂O₂ with HF, as an oxidant", "H₂O₂ with F⁻, as an oxidant", "H₂O₂ with NH₃, as an oxidant", "H₂O₂ with HCl, as an oxidant", "peracetic acid with HF, as an oxidant"], "about": "In our oxidations by peroxides, ωB97M-V is on average 14 kJ/mol (about 12% of the barrier) above CCSD(T) at 100 highest saddles whose O–O is over 1.7 Å, by up to 49, but on average level with it at 292 shorter ones. So a barrier with a long O–O is probably too high, and its choice between two mechanisms with unlike O–O lengths is unreliable."}, {"for": ["H₂O₂, as an oxidant", "HO₂⁻, as an oxidant", "peracetic acid, as an oxidant", "H₂O₂ with HF, as an oxidant", "H₂O₂ with F⁻, as an oxidant", "H₂O₂ with NH₃, as an oxidant", "H₂O₂ with HCl, as an oxidant", "peracetic acid with HF, as an oxidant", "ClO⁻, as an oxidant"], "about": "The products' complex is the lowest oxidised form that was found, which may lie further steps beyond the last saddle."}, {"for": ["ClO⁻, as an oxidant"], "about": "The search sought only the transfer of the oxidant's O, and not of its Cl, which may be much faster."}], "members": [{"member": "water", "ωB97M-V": 75.8, "PBE0-D3(BJ)": 64.2, "r²SCAN-D4": 57.0, "LC-ωPBE-D3(BJ)": 73.9, "CCSD(T)": 89.3, "ωB97M-V in C-PCM": 82.2}, {"member": "OH⁻", "ωB97M-V": 33.4, "PBE0-D3(BJ)": 37.6, "r²SCAN-D4": 33.2, "LC-ωPBE-D3(BJ)": 37.5, "CCSD(T)": 41.3, "ωB97M-V in C-PCM": 35.0}, {"member": "H₃O⁺ (hydrolysis)", "PBE0-D3(BJ)": 99.2, "r²SCAN-D4": 87.7, "LC-ωPBE-D3(BJ)": 109.7, "CCSD(T)": 120.0, "ωB97M-V in C-PCM": 117.4}, {"member": "water, helped by H₃PO₄", "ωB97M-V": 86.6, "PBE0-D3(BJ)": 82.2, "r²SCAN-D4": 80.3, "LC-ωPBE-D3(BJ)": 86.6, "ωB97M-V in C-PCM": 91.0}, {"member": "water, helped by NH₃", "ωB97M-V": 55.0, "PBE0-D3(BJ)": 42.8, "r²SCAN-D4": 30.7, "LC-ωPBE-D3(BJ)": 54.2, "CCSD(T)": 67.7, "ωB97M-V in C-PCM": 57.8}, {"member": "OH⁻ with N(CH₃)₄⁺", "ωB97M-V": 25.5, "PBE0-D3(BJ)": 23.1, "r²SCAN-D4": 23.9, "LC-ωPBE-D3(BJ)": 27.7, "ωB97M-V in C-PCM": 27.4}, {"member": "NH₂O⁻", "ωB97M-V": 39.0, "PBE0-D3(BJ)": 36.3, "r²SCAN-D4": 32.3, "LC-ωPBE-D3(BJ)": 47.2, "CCSD(T)": 55.1, "ωB97M-V in C-PCM": 42.8}, {"member": "H₂O₂, as an oxidant", "ωB97M-V": 105.2, "PBE0-D3(BJ)": 93.0, "r²SCAN-D4": 62.1, "LC-ωPBE-D3(BJ)": 123.1, "CCSD(T)": 110.9, "ωB97M-V in C-PCM": 108.5}, {"member": "HO₂⁻, as an oxidant", "ωB97M-V": 52.7, "PBE0-D3(BJ)": 34.5, "r²SCAN-D4": 29.1, "LC-ωPBE-D3(BJ)": 76.8, "CCSD(T)": 36.5, "ωB97M-V in C-PCM": 48.6}, {"member": "peracetic acid, as an oxidant", "ωB97M-V": 87.1, "PBE0-D3(BJ)": 71.3, "r²SCAN-D4": 40.8, "LC-ωPBE-D3(BJ)": 102.2, "ωB97M-V in C-PCM": 103.3}, {"member": "H₂O₂ with HF, as an oxidant", "ωB97M-V": 103.2, "PBE0-D3(BJ)": 90.9, "r²SCAN-D4": 62.1, "LC-ωPBE-D3(BJ)": 120.5, "CCSD(T)": 107.0, "ωB97M-V in C-PCM": 109.3}, {"member": "H₂O₂ with F⁻, as an oxidant", "ωB97M-V": 96.2, "PBE0-D3(BJ)": 77.3, "r²SCAN-D4": 43.3, "LC-ωPBE-D3(BJ)": 117.8, "CCSD(T)": 92.1, "ωB97M-V in C-PCM": 86.2}, {"member": "H₂O₂ with NH₃, as an oxidant", "ωB97M-V": 67.6, "PBE0-D3(BJ)": 51.2, "r²SCAN-D4": 33.2, "LC-ωPBE-D3(BJ)": 87.4, "ωB97M-V in C-PCM": 69.7}, {"member": "H₂O₂ with HCl, as an oxidant", "ωB97M-V": 114.8, "PBE0-D3(BJ)": 104.1, "r²SCAN-D4": 75.6, "LC-ωPBE-D3(BJ)": 132.6, "CCSD(T)": 114.8, "ωB97M-V in C-PCM": 122.9}, {"member": "peracetic acid with HF, as an oxidant", "ωB97M-V": 99.1, "PBE0-D3(BJ)": 79.2, "r²SCAN-D4": 45.9, "LC-ωPBE-D3(BJ)": 113.3, "ωB97M-V in C-PCM": 107.9}, {"member": "ClO⁻, as an oxidant", "ωB97M-V": 54.2, "PBE0-D3(BJ)": 40.6, "r²SCAN-D4": 36.6, "LC-ωPBE-D3(BJ)": 77.2, "CCSD(T)": 49.2, "ωB97M-V in C-PCM": 51.0}]}, {"quantity": "the free energy of the whole reaction with the neutral reagent, between separate molecules with no explicit water at 25 °C, in kJ/mol", "methods_and_checks": ["Each cluster is a free molecule, whose name gives the bond that breaks after a dash, or as atoms 1 and 2 of its SMILES, and one step's rate isn't a film's etch rate. The functionals' values are def2-TZVPD single points by PySCF 2.15.1, in SMD water unless another continuum is named, on B3LYP-D4's structures, which a learned potential proposed, and with B3LYP-D4's vibrations. Any CCSD(T) is Psi4 1.11's DLPNO, with MP2's correction to the basis limit and ωB97M-V's solvation. The separate reactants are the cluster alone, and the etchant with its waters, each at 1 mol/L but for water, which is pure.", "Against eight measured equilibria, ωB97M-V's net reactions are 28 kJ/mol (109%) too favourable for the four in which HF replaces a borate's OH, and 6 (47%) off on average for the rest."], "members": [{"member": "water", "ωB97M-V": -75.1, "PBE0-D3(BJ)": -67.2, "r²SCAN-D4": -79.7, "LC-ωPBE-D3(BJ)": -70.8, "CCSD(T)": -73.1, "ωB97M-V in C-PCM": -82.6}, {"member": "H₂O₂, as an oxidant", "ωB97M-V": -432.6, "PBE0-D3(BJ)": -425.4, "r²SCAN-D4": -428.9, "LC-ωPBE-D3(BJ)": -432.9, "CCSD(T)": -443.4, "ωB97M-V in C-PCM": -430.2}, {"member": "peracetic acid, as an oxidant", "ωB97M-V": -436.0, "PBE0-D3(BJ)": -426.4, "r²SCAN-D4": -422.7, "LC-ωPBE-D3(BJ)": -437.2, "CCSD(T)": -444.0, "ωB97M-V in C-PCM": -431.6}], "agreement": {"margin": 4.0, "all methods": {"on_each_member's_sign": {"agree": 3, "disagree": 0}, "on_each_pair's_order": {"agree": 2, "disagree": 1}}, "PBE0-D3(BJ) against ωB97M-V": {"on_each_member's_sign": {"agree": 3, "disagree": 0}, "on_each_pair's_order": {"agree": 2, "disagree": 0, "too_close_to_tell": 1}, "mean_difference": 8.23, "mean_absolute_difference_as_percent_of_the_mean_size": 2.6, "mean_absolute_difference_in_changes_between_members_as_percent_of_their_mean_size": 0.7}, "r²SCAN-D4 against ωB97M-V": {"on_each_member's_sign": {"agree": 3, "disagree": 0}, "on_each_pair's_order": {"agree": 2, "disagree": 0, "too_close_to_tell": 1}, "mean_difference": 4.13, "mean_absolute_difference_as_percent_of_the_mean_size": 2.3, "mean_absolute_difference_in_changes_between_members_as_percent_of_their_mean_size": 5.0}, "LC-ωPBE-D3(BJ) against ωB97M-V": {"on_each_member's_sign": {"agree": 3, "disagree": 0}, "on_each_pair's_order": {"agree": 2, "disagree": 0, "too_close_to_tell": 1}, "mean_difference": 0.933, "mean_absolute_difference_as_percent_of_the_mean_size": 0.6, "mean_absolute_difference_in_changes_between_members_as_percent_of_their_mean_size": 1.5}, "CCSD(T) against ωB97M-V": {"on_each_member's_sign": {"agree": 3, "disagree": 0}, "on_each_pair's_order": {"agree": 2, "disagree": 0, "too_close_to_tell": 1}, "mean_difference": -5.6, "mean_absolute_difference_as_percent_of_the_mean_size": 2.2, "mean_absolute_difference_in_changes_between_members_as_percent_of_their_mean_size": 3.5}, "ωB97M-V in C-PCM against ωB97M-V": {"on_each_member's_sign": {"agree": 3, "disagree": 0}, "on_each_pair's_order": {"agree": 2, "disagree": 0, "too_close_to_tell": 1}, "mean_difference": -0.233, "mean_absolute_difference_as_percent_of_the_mean_size": 1.5, "mean_absolute_difference_in_changes_between_members_as_percent_of_their_mean_size": 3.3}}}]}